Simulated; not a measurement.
{"formula": "Y2GaSb", "space_group": "Cmcm", "property": "optical response and colour of a metal", "method": {"name": "r²SCAN+rVV10", "program": "dft", "known_error": "In our tests on 21 metals, its reflectance near 633 nm missed the measured one by 4 percentage points in the median, but by 19 to 28 in copper, TiN and AuAl₂, and in an earlier test by 38 in VN."}, "notes": ["The spectrum is that of independent particles, without local fields or spin–orbit coupling. The free electrons' damping isn't calculated, but taken as 0.1 eV. The transitions between bands are smeared by 0.1 eV, and their lifetimes, which would smooth peaks and dips, are left out.", "A reflectance is a flat surface's at normal incidence, and the colour is that of its mirror reflection in daylight. They and ε are means over polarisations. The film is free-standing and has that mean ε, and the sunlight is AM1.5G. The sphere is far smaller than the wavelength, and a value for a range is a mean over photon energy.", "The lowest plasmon is taken as the first energy at which ε₁ rises through zero with an ε₂ under 2, or under 5 if that zero is sharp. The strongest peak of energy loss can lie far higher. Over 8 eV ε₁ often grazes zero, so the plasmon can be many eV wide, and another zero could have counted. Its energy hasn't been tested against measurement."], "values": {"unscreened_plasma_energy_of_free_electrons_eV": 2.43, "least_unscreened_plasma_energy_over_polarisations_eV": 1.31, "polarisation_of_plasmon_and_onset": "along c", "lowest_plasmon_eV": 14.26, "interband_onset_eV": null, "reflectance_percent": {"450 nm": 40, "550 nm": 43, "633 nm": 42, "650 nm": 41}, "permittivity_at_633_nm": {"ε1": 8.1, "ε2": 14}, "interband_ε2": {"0.5 eV": 12, "0.75 eV": 16, "1 eV": 15, "1.25 eV": 14, "1.5 eV": 14, "2 eV": 14, "3 eV": 11, "5 eV": 10}, "colour_CIELAB": {"L*": 71, "a*": -2, "b*": 3, "C*": 3}, "sunlight_absorbed_by_an_opaque_piece_percent": 57, "daylight_through_a_10_nm_film_percent": 31, "width_of_hyperbolic_range_eV": 0.0, "absorption_of_a_small_sphere_in_water_um2_per_um3": {"400 to 700 nm": 15, "700 to 1350 nm": 6.1}, "mean_interband_ε2_from_800_to_2500_nm": 15}, "structure": {"cell": {"a": 4.385, "b": 23.253, "c": 4.215}, "sites": [["Y", "4c", 0, 0.0599, 0.25], ["Y", "4c", 0, 0.3216, 0.25], ["Ga", "4c", 0, 0.4644, 0.25], ["Sb", "4c", 0, 0.1885, 0.25]], "relaxed_in": "r²SCAN+rVV10", "starting_structure": "a calculated one from the Alexandria database"}, "ground_state": {"method": "r²SCAN+rVV10", "program": "dft", "energy_above_hull_meV_per_atom": 45, "magnetic_order": "none"}, "notes_on_the_results": {"notes": ["The free electrons' plasma energy is 2.43 eV (2.8 along a, 1.3 along b and 2.8 along c). The plasmon is given for light polarised along c, where the crystal conducts best. That polarisation's ε₁ first rises through zero at 0.59 eV, but with an ε₂ of 16 that is too damped to count as a plasmon. The lowest zero that is sharp, or has little loss, is the plasmon at 14.26 eV.", "Up to 8 eV, the mean ε₂ of the transitions between bands has a local peak of 17 at 0.9 eV. For light polarised along c, the ε₂ of the transitions between bands is already over 1 at 0.3 eV, the lowest energy that is looked at, so no onset is given. A clear window, in which it stays under 1 just above the plasmon, is looked for only where the plasmon lies under 5 eV.", "At 633 nm, by axis, ε is 7.5 + 11i along a, 9.0 + 19i along b and 7.7 + 13i along c. Depending on the polarisation, it reflects 37% along a, 47% along b and 40% along c, a contrast of 10 points.", "The absorption of a small sphere of it in water has no strong, clear peak between 0.5 and 5 eV, but rises to 45 μm² per μm³ by 5 eV. The sphere's plasmon needs ε₁ near −3.5 and a small ε₂.", "From 0.3 eV, the lowest energy that is looked at, to 0.59 eV, ε₁ is negative for one polarisation and positive for another, and that is the widest of several such stretches. But to count as hyperbolic it has to be larger in size than ε₂ in both, and no such range is 0.05 eV wide. Within that stretch it comes nearest at 0.42 eV, where ε is −22 + 26i along a, 12 + 12i along b and −24 + 26i along c."]}, "run_times": {"this_property": ["r²SCAN+rVV10 single point with independent-particle optics (8 atoms, 288 k-points, 144-point k-mesh for the optics, 132 bands, k·p interpolation between the k-points): 1.8 min on 4 vCPUs (AMD EPYC)."]}}